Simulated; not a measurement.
{"material": "amorphous Si₅₅B₄₅ oxynitride with 37% N", "family": "silicate glasses and oxynitrides", "design": {"base": "Si", "second": "B", "second_percent": 45, "third": null, "third_percent": 0, "fourth": null, "fourth_percent": 0, "nitrogen": 37}, "nominal_atomic_percent": {"B": 18.02, "N": 22.19, "O": 37.78, "Si": 22.02}, "method": "One cell of this glass, which learned potentials quenched from the melt and DFT then relaxed. One cell's values scatter about the glass's. Springs kept the hot anions from pairing. So fast a quench leaves more disorder than a real glass has, and the composition may really crystallise or unmix. VASP then calculated the cells in r²SCAN+rVV10 at one k-point, without spin. A learned potential proposes how the ions follow a strain or a field, and directions in which it slides are pinned. That can leave one cell's modulus a fifth too high. The moduli are Voigt's averages, an upper bound. Neighbours are counted within 1.32 times the cation's usual distance to its three nearest anions, and their means are over the cations. The mean bond length averages each kind of bond's median. The formation energy is from the elements' crystals and molecules, with no correction. The electrons' responses are plain r²SCAN's. The spectrum is of independent electrons on a finer mesh, with the empty bands raised by HSE06's shift. Tauc's line is fitted where α is 30,000 to 200,000 per cm, and no gap is given where it ends well below the cells' lowest transitions. The index is at 633 nm, from ε∞ in a finite field, with that spectrum's dispersion.", "check_against_measurements": {"summary": "Against measurements on dense films and bulk glasses of oxides and oxynitrides, this method's mean error, and its root-mean-square error in a change, were: density 1% low and 5% (45 cases); Young's modulus 18% low and 21% (29 cases); index 1% high and 3% (34 cases); dielectric constant κ 3% low and 37% (76 cases); Tauc gap 13% low and 23% (31 cases, and 1 with no value). Over amorphous materials of all sorts, they were 1% high and 2% for 50 bond lengths, and 1% high and 13% for 53 coordination numbers. No formation energy or thermal conductivity was compared.", "properties": {"density": {"bar": "met", "least_change_taken_as_resolved": "12%"}, "Young's modulus": {"bar": "missed, with an error in a change of 21% (23% among films), against a bar of 11% and 64% for predicting no change", "least_change_taken_as_resolved": "26%"}, "refractive index": {"bar": "missed, with an error in a change of 4.1% among films, against a bar of 3.5% and 19% for predicting no change", "least_change_taken_as_resolved": "7%"}, "dielectric constant κ": {"bar": "missed, with an error in a change of 37% (45% among films), against a bar of 15% and 90% for predicting no change", "least_change_taken_as_resolved": "57%"}, "Tauc gap": {"bar": "missed, with an error in a change of 23%, against a bar of 9% and 39% for predicting no change", "least_change_taken_as_resolved": "26%"}, "mean bond length": {"bar": "missed, with an error in a change of 2.7% among films, against a bar of 2% and 22% for predicting no change", "least_change_taken_as_resolved": "4%"}, "mean coordination number": {"bar": "missed, with an error in a change of 13% (15% among films), against a bar of 10% and 69% for predicting no change", "least_change_taken_as_resolved": "17%"}}}, "caution": "Some of these results are doubtful; see the notes after them.", "atoms_in_the_cell": {"B": 18, "N": 22, "O": 38, "Si": 22}, "density_g_per_cm3": 2.14, "youngs_modulus_gpa": 67.706, "mean_coordination": 3.475, "mean_bond_length_angstrom": 1.572, "formation_energy_ev_per_atom": -2.04, "bulk_modulus_gpa": 56.36, "shear_modulus_gpa": 26.045, "failures": [], "structure_from_the_learned_potential": {"cubic_cell_side_angstrom": 11.067, "positions_angstrom": {"B": [[2.037, 5.036, 6.609], [5.298, 1.33, 3.025], [2.121, 10.522, 9.991], [5.537, 4.011, 0.107], [8.961, 4.047, 1.526], [6.889, 3.271, 10.023], [8.01, 3.002, 7.894], [6.433, 5.027, 8.487], [3.357, 1.657, 4.422], [8.277, 5.158, 6.661], [7.645, 2.569, 3.244], [1.282, 0.511, 5.173], [4.17, 8.992, 8.222], [9.338, 8.164, 10.827], [5.194, 5.991, 3.972], [5.143, 11.049, 9.043], [1.156, 1.594, 9.734], [10.734, 7.7, 6.196]], "N": [[8.694, 2.162, 6.908], [3.63, 7.788, 8.81], [0.062, 0.243, 4.437], [2.578, 9.582, 10.716], [3.399, 6.988, 0.563], [5.678, 6.106, 7.911], [7.66, 2.464, 9.156], [8.581, 10.503, 5.797], [7.611, 4.395, 7.667], [0.706, 2.787, 2.277], [1.62, 0.448, 9.134], [4.403, 4.276, 0.984], [4.242, 2.246, 3.378], [6.114, 4.43, 9.769], [8.625, 2.801, 2.18], [1.59, 4.745, 0.935], [6.642, 1.707, 2.694], [0.688, 2.549, 10.398], [3.133, 5.587, 7.028], [6.517, 2.946, 0.299], [0.905, 4.502, 6.155], [1.932, 1.607, 4.479]], "O": [[4.501, 0.772, 8.11], [0.99, 9.273, 8.231], [5.995, 0.495, 9.957], [10.56, 6.824, 5.182], [3.981, 0.946, 5.44], [5.616, 6.506, 5.149], [10.767, 9.033, 5.859], [4.511, 6.777, 3.085], [8.185, 11.021, 8.54], [7.728, 2.908, 4.55], [10.372, 2.674, 4.591], [6.102, 6.623, 0.938], [2.86, 4.469, 3.299], [9.998, 4.138, 0.648], [10.501, 0.337, 7.53], [9.537, 9.442, 3.449], [8.111, 5.103, 1.676], [6.624, 8.489, 6.639], [7.924, 6.404, 6.356], [8.063, 7.577, 2.414], [6.477, 9.344, 4.223], [8.163, 0.866, 0.164], [0.265, 5.126, 3.536], [5.423, 4.677, 3.613], [1.264, 7.305, 9.901], [1.704, 11.063, 6.369], [5.099, 8.865, 1.803], [6.083, 10.972, 6.299], [9.971, 8.387, 9.644], [7.401, 10.078, 1.983], [9.524, 9.049, 0.796], [3.9, 9.576, 6.977], [10.871, 7.213, 7.477], [5.009, 9.702, 9.06], [9.312, 4.581, 5.807], [8.501, 7.083, 10.941], [4.99, 0.008, 2.935], [3.404, 5.247, 9.691]], "Si": [[0.239, 7.976, 8.846], [0.424, 3.464, 0.663], [3.923, 6.139, 8.346], [8.656, 9.066, 2.174], [10.976, 5.261, 5.137], [7.69, 6.572, 1.198], [7.478, 1.921, 1.213], [4.501, 0.032, 6.642], [3.118, 5.274, 0.243], [2.762, 7.945, 10.316], [6.978, 9.777, 5.704], [7.549, 0.86, 9.72], [5.983, 9.82, 2.742], [10.001, 10.074, 4.845], [4.28, 3.865, 2.759], [9.06, 2.953, 5.448], [0.877, 10.766, 7.714], [4.751, 7.309, 1.57], [6.364, 6.886, 6.524], [0.416, 1.861, 3.687], [8.926, 0.456, 7.17], [1.402, 4.375, 2.634]]}}, "structure_relaxed_by_dft": {"cubic_cell_side_angstrom": 11.027, "positions_angstrom": {"B": [[2.078, 5.018, 6.539], [5.266, 1.325, 3.034], [2.121, 10.476, 9.997], [5.523, 3.995, 0.112], [8.932, 4.025, 1.548], [6.885, 3.259, 10.001], [7.995, 2.995, 7.877], [6.427, 5.014, 8.461], [3.335, 1.683, 4.422], [8.268, 5.153, 6.64], [7.601, 2.581, 3.26], [1.282, 0.534, 5.172], [4.159, 8.966, 8.205], [9.281, 8.109, 10.767], [5.169, 5.976, 3.974], [5.135, 11.022, 9.05], [1.154, 1.597, 9.682], [10.697, 7.658, 6.151]], "N": [[8.67, 2.15, 6.889], [3.612, 7.753, 8.764], [0.077, 0.234, 4.417], [2.561, 9.522, 10.711], [3.374, 6.939, 0.558], [5.684, 6.101, 7.892], [7.662, 2.454, 9.141], [8.56, 10.475, 5.769], [7.606, 4.386, 7.644], [0.693, 2.743, 2.22], [1.63, 0.433, 9.126], [4.373, 4.245, 0.976], [4.217, 2.249, 3.376], [6.099, 4.411, 9.738], [8.602, 2.783, 2.208], [1.566, 4.714, 0.898], [6.61, 1.697, 2.716], [0.64, 2.594, 10.254], [3.199, 5.544, 6.937], [6.519, 2.951, 0.323], [0.947, 4.489, 6.093], [1.914, 1.637, 4.471]], "O": [[4.511, 0.799, 8.111], [0.983, 9.221, 8.199], [5.993, 0.496, 9.97], [10.525, 6.788, 5.129], [3.962, 0.976, 5.443], [5.619, 6.505, 5.133], [10.733, 8.991, 5.821], [4.462, 6.749, 3.089], [8.149, 10.967, 8.514], [7.671, 2.967, 4.556], [10.311, 2.653, 4.555], [6.062, 6.561, 0.955], [2.818, 4.454, 3.273], [9.926, 4.1, 0.617], [10.475, 0.333, 7.523], [9.5, 9.43, 3.411], [8.105, 5.093, 1.742], [6.616, 8.483, 6.632], [7.929, 6.401, 6.33], [8.003, 7.572, 2.413], [6.44, 9.319, 4.21], [8.174, 0.872, 0.185], [0.216, 5.062, 3.497], [5.394, 4.662, 3.608], [1.259, 7.245, 9.855], [1.705, 0.005, 6.36], [5.071, 8.821, 1.788], [6.079, 10.971, 6.28], [9.914, 8.314, 9.582], [7.351, 10.069, 1.966], [9.459, 9.017, 0.761], [3.904, 9.567, 6.964], [10.839, 7.157, 7.426], [4.976, 9.675, 9.066], [9.315, 4.565, 5.794], [8.454, 7.021, 10.91], [4.932, 0.009, 2.921], [3.397, 5.211, 9.629]], "Si": [[0.234, 7.917, 8.801], [0.398, 3.443, 0.608], [3.922, 6.109, 8.291], [8.606, 9.053, 2.147], [10.932, 5.223, 5.102], [7.649, 6.534, 1.218], [7.463, 1.904, 1.241], [4.497, 0.069, 6.637], [3.097, 5.237, 0.218], [2.748, 7.903, 10.276], [6.957, 9.763, 5.684], [7.546, 0.855, 9.707], [5.936, 9.788, 2.731], [9.971, 10.038, 4.817], [4.25, 3.857, 2.744], [9.018, 2.942, 5.432], [0.891, 10.721, 7.705], [4.709, 7.267, 1.57], [6.364, 6.882, 6.506], [0.405, 1.845, 3.654], [8.903, 0.448, 7.154], [1.371, 4.342, 2.591]]}}, "notes_on_the_results": {"known_limit": "Over the 6 cells of amorphous Si₅₅B₄₅ oxynitride with 37% N, 9 of the 108 B atoms have only two neighbours. The learned potential's fast quench often leaves such atoms, so boron's coordination here, and the properties that depend on it, needn't be a real glass's."}, "run_times": ["melt and quench on the learned potential PET-MAD-S 1.6, 6 runs (97 to 100 atoms): 3,770 to 8,884 s each on 4 vCPUs (AMD EPYC, Intel Xeon).", "r²SCAN+rVV10 relaxation in VASP, 6 runs (97 to 100 atoms): 177 to 1,205 s each on 16 vCPUs (AMD EPYC, Intel Xeon).", "r²SCAN response to a field in VASP, 4 runs (97 to 100 atoms): 568 to 1,666 s each on 16 vCPUs (AMD EPYC, Intel Xeon).", "r²SCAN+rVV10 force constants in VASP, 4 runs (97 to 100 atoms): 301 to 498 s each on 16 vCPUs (AMD EPYC, Intel Xeon).", "r²SCAN+rVV10 elastic constants in VASP, 6 runs (97 to 100 atoms): 491 to 2,073 s each on 16 vCPUs (AMD EPYC, Intel Xeon).", "HSE06 levels in VASP, 4 runs (97 to 100 atoms): 86 to 134 s each on 16 vCPUs (AMD EPYC, Intel Xeon).", "r²SCAN optical spectrum in VASP, 4 runs (97 to 100 atoms): 295 to 514 s each on 16 vCPUs (AMD EPYC, Intel Xeon)."]}